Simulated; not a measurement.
{"material": "amorphous Si₅₇B₂₃La₂₀ oxide", "nominal_atomic_percent": {"B": 8.26, "La": 7.18, "O": 64.09, "Si": 20.47}, "how_its_cells_were_made": "The learned potential PET-MAD-S 1.6 cooled 6 melts of about 103 atoms (starting temperature 3800 to 4400 K) at 100 to 120 K/ps, with its pressure corrected to DFT's, to 45% of their starting temperature, and then to 300 K in a few ps. VASP, in r²SCAN+rVV10 without spin, then relaxed each glass's atoms and volume at 0 K. Springs kept the hot anions from pairing. So fast a quench leaves more disorder than a real glass has, and the composition may really crystallise or unmix.", "cell": "Number 1 of 6. One cell's values scatter about the glass's.", "atoms_in_the_cell": {"B": 9, "La": 7, "O": 66, "Si": 21}, "structure": {"method": "A learned potential's quench, last relaxed in r²SCAN+rVV10 by our DFT code.", "cubic_cell_side_angstrom": 11.162, "positions_angstrom": {"B": [[6.51, 8.86, 0.91], [4.36, 9.62, 0.75], [6.64, 6.82, 5.8], [9.52, 5.99, 9.19], [0.2, 9.43, 7.6], [9.56, 2.01, 6.66], [2.56, 1.19, 1.82], [1.27, 7.76, 3.5], [4.17, 2.99, 5.55]], "La": [[3.1, 5.27, 4.05], [5.02, 0.27, 4.2], [1.6, 2.55, 6.64], [6.98, 4.57, 3.6], [5.14, 5.81, 0.58], [7.13, 7.94, 8.93], [3.69, 5.49, 8.33]], "O": [[10.82, 5.55, 9.09], [6.33, 7.9, 11.13], [8.44, 7.1, 3.74], [1.16, 4.52, 11.0], [7.1, 3.85, 10.71], [7.46, 5.97, 1.72], [9.64, 9.1, 4.96], [2.94, 2.22, 1.0], [4.98, 3.34, 4.51], [8.2, 1.72, 9.19], [4.93, 6.58, 3.01], [7.46, 8.71, 1.89], [0.25, 11.01, 4.04], [10.29, 2.35, 5.55], [0.94, 6.99, 0.55], [11.05, 9.4, 0.18], [1.24, 0.67, 1.62], [5.99, 1.08, 7.64], [0.62, 8.59, 2.58], [6.69, 10.14, 9.06], [5.67, 9.96, 0.91], [2.47, 6.52, 6.2], [6.55, 3.5, 8.13], [3.91, 8.45, 1.35], [0.1, 2.32, 3.22], [10.18, 6.57, 5.66], [3.65, 1.72, 5.74], [6.83, 5.53, 5.64], [3.25, 9.03, 6.13], [5.84, 3.65, 1.75], [8.62, 2.53, 3.43], [0.91, 4.42, 5.29], [2.69, 7.63, 3.5], [9.18, 7.21, 9.54], [8.54, 5.04, 8.8], [7.14, 0.42, 3.31], [10.35, 0.49, 10.2], [5.36, 1.81, 11.05], [0.72, 6.41, 3.67], [1.51, 3.86, 8.46], [1.54, 10.59, 9.52], [2.86, 5.4, 1.65], [9.69, 0.48, 2.19], [3.5, 10.4, 0.04], [10.48, 3.07, 9.92], [0.15, 10.33, 6.54], [5.59, 9.92, 6.63], [4.8, 9.26, 3.72], [1.04, 8.36, 7.51], [10.34, 1.7, 7.75], [6.0, 5.76, 9.31], [4.06, 10.59, 8.58], [3.1, 1.49, 9.71], [3.06, 6.36, 10.37], [7.75, 7.66, 6.19], [7.73, 1.82, 1.08], [3.56, 3.99, 6.3], [4.07, 3.93, 10.3], [5.43, 7.43, 5.62], [3.31, 0.72, 2.81], [9.7, 7.46, 1.43], [9.88, 4.58, 4.01], [4.72, 7.76, 8.02], [10.56, 9.6, 8.67], [1.02, 8.53, 4.92], [8.21, 2.05, 6.62]], "Si": [[6.49, 2.74, 0.58], [0.42, 4.23, 9.61], [11.09, 9.79, 5.02], [3.84, 2.45, 10.83], [2.02, 5.82, 0.33], [3.08, 11.03, 9.78], [9.02, 7.61, 5.15], [0.02, 10.28, 10.02], [2.0, 8.03, 6.24], [8.25, 7.3, 2.1], [0.05, 0.76, 2.68], [4.18, 8.04, 2.94], [9.82, 1.73, 9.34], [8.23, 1.17, 2.48], [10.05, 2.97, 4.04], [4.72, 8.52, 6.61], [11.15, 8.1, 1.15], [7.07, 4.56, 9.25], [11.05, 5.53, 4.74], [7.22, 2.05, 7.94], [5.6, 10.72, 8.09]]}}, "density": {"method": "The volume that VASP's r²SCAN+rVV10 gave after the learned potential's quench.", "known_error": "It was 4% from the measured density (root mean square) in 45 oxide glasses and dense films.", "g_per_cm3": 3.24}, "thermal_conductivity": {"method": "Calculated by the harmonic theory of Allen and Feldman, in r²SCAN+rVV10 without spin, by our plane-wave PAW DFT code. That relaxed the cell's atoms again at its volume, to 0.003 eV/Å, and found its force constants by perturbation theory, at 500 eV and Γ. They were interpolated to 4×4×4 wavevectors, with the long-ranged forces of the Born charges. A mode's diffusivity sums its couplings to the others by the heat flux, and we gave that sum's delta function a Gaussian's standard deviation of 1.4 meV, which is four spacings of the lower half of the modes. The modes have Bose–Einstein statistics, and the structure is frozen at every temperature. Anharmonicity, the long free paths of sound waves, any electrons' heat and a film's interfaces are left out.", "known_error": "It usually reads low, and it failed its check on films. For about 55 bulk oxide glasses at room temperature, it gave a median 0.8 of the measured value, and 0.65 to 1.1 for eight in ten. About a quarter of those were measured as diffusivities, which we multiplied by our own heat capacities. For 19 oxide and nitride films the median was 0.8 too, but that range was 0.5 to 1.6, and it predicted the changes between one laboratory's films no better than assuming none. In–Zn and In–Ga–Zn oxides read 0.45 to 0.75, and no oxide of Hf or Zr could be checked. Other temperatures are nearly unchecked, and the cold values can be much lower still, as Si₃N₄'s was at 100 K.", "at_300_k_w_per_m_k": 0.695, "along_x_y_and_z_at_300_k_w_per_m_k": [0.831, 0.624, 0.63], "by_temperature_w_per_m_k": {"100 K": 0.368, "150 K": 0.493, "200 K": 0.581, "250 K": 0.646, "300 K": 0.695, "400 K": 0.765, "500 K": 0.81, "600 K": 0.84}}, "dielectric_response": {"method": "Perturbation theory in r²SCAN+rVV10 by our DFT code, on a shifted 2×2×2 mesh, with the ions' part from the harmonic modes at Γ. One soft mode can dominate that part in a cell.", "known_error": "These weren't themselves checked against measurements. In 356 oxide cells both constants were a median 2% above those of a method in VASP, whose static constant erred by about 25% against measured oxides. That one was 1.6 to 1.8 times too high for five of nine films with much La or Zr, and only 0.4 to 0.6 of the four highest measured constants, those of Nb₂O₅, SrTa₂O₆, LaLuO₃ and a bismuth borate.", "electronic_dielectric_constant": 2.63, "static_dielectric_constant": 7.24, "mean_born_charges_e": {"B": 2.2, "La": 3.84, "O": -1.76, "Si": 3.3}}, "run_times": ["r²SCAN+rVV10 relaxation, perturbation theory with a field and Allen–Feldman sums in our DFT code (103 atoms): 466 s on 16 vCPUs (AMD EPYC)."]}